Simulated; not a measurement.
{"fragment": "CH3C(C)C(C)CH3", "formula": "C6H6", "face": "Ru(10-11)", "about": "Part of a network of reactions for the thermal atomic layer deposition of Ru on itself. The slab was cut from the crystal at rev-vdW-DF2's lattice (a = 2.711, c = 4.276 Å), and is 6.5 Å thick, with its lowest 50% of atoms held. In rev-vdW-DF2 its surface energy is 10% above that of the lowest face that was tried, (0001). In rev-vdW-DF2's tests of this slab with Cl, CO and an adatom, a finer k-mesh than the energies' moved an energy of adsorption by up to 0.02 eV (1.0%), a wider cell (where the site was the same) by 0.008 eV (0.4%), and more held layers by 0.09 eV (4.8%), where the percentages are of those energies' mean size.", "method": "Plane-wave PAW DFT. rev-vdW-DF2 made the structures and vibrations, from starts that learned potentials proposed, and r²SCAN+rVV10, optB88-vdW and RPBE are single points on those structures. optB88-vdW is close kin to rev-vdW-DF2, so their agreement shows little, and RPBE has no dispersion, so it binds large fragments too weakly. A star marks what is adsorbed. Each fragment is alone in its cell on a clean face, where a film that grows is crowded and rough. Energies are electronic, with no zero-point energy unless they say so. The slab is Ru56, with its lowest 28 atoms held, in a cell of 0.93 nm² by 25 Å, with a dipole correction. Its k-mesh is 2×2 shifted for structures and 3×3 for energies, which are extrapolated from a Gaussian smearing of 0.2 eV. Each energy had a search for lower electronic states. rev-vdW-DF2's also tested for a magnet, and the other methods have spin only where it found one. Free molecules and solids were relaxed in rev-vdW-DF2 too, in cells and meshes of their own, and each method has one cutoff for them and the slab. Atoms count as bonded within 1.22 times the sum of their covalent radii plus 0.1 Å, and hollows of different stacking aren't told apart. Wavenumbers are with the slab held still, so by the reduced mass the stretch of a bond to one of its atoms is too low, by up to about half where that atom is much the lighter.", "search": "The learned potential PET-MAD relaxed 112 starts, which were made by docking it at random sites. It then tried 96 changes to the lowest. Another learned potential relaxed 144 more starts. DFT relaxed 3 of the proposed structures.", "known_errors": ["Against 9 binding energies of H, O and small molecules on Ru, Rh and Ir, derived from measurements, the mean absolute error was 0.33 eV (29% of the mean size) in rev-vdW-DF2, 0.49 (43%) in r²SCAN+rVV10, 0.33 (29%) in optB88-vdW and 0.29 (25%) in RPBE. In rev-vdW-DF2, all of them were too strong. RPBE's error is mostly that of NH₃ and two alkanes, which it binds too weakly or not at all. In rev-vdW-DF2, 7 differences between them of over 0.2 eV (0.61 on average) were 25% off, and 100% had the right sign. So rev-vdW-DF2 missed our pass mark (0.2 eV and 25%, with differences under 50% off and 85% right in sign). Trends between faces are barely tested. No measured case had a halogen, a precursor or a large ligand, or was on Mo or a compound.", "A random 75 early fragments were searched again, about three times as hard and from another seed. In rev-vdW-DF2 that found a state over 0.1 eV lower (3% of a mean formation energy) in 6 of them, by at most 0.8 eV. The larger ones among them had had about 50 to 65 starts on PET-MAD, where later ones have 112."], "first_starts_that_became_something_else_on_PET-MAD": {"CH3CC(CH3)CC*": 1, "cyclo[C(CH3)C(CH3)CC]*": 1}, "formation_energy_eV": {"reaction": "6 CH4(g) → CH3C(C)C(C)CH3* + 9 H2(g)", "rev-vdW-DF2": 3.57, "r²SCAN+rVV10": 4.06, "optB88-vdW": 3.77, "RPBE": 5.7, "range": "2.13 eV, 50% of their mean size (0.49 eV without RPBE)", "signs": "agree"}, "in_rev-vdW-DF2": {"bonded": "C to 4 Ru (×2); C to 1 Ru (×2)", "bonds_to_the_slab_Å": {"C1–Ru(s)": [2.08, 2.11, 2.2, 2.22], "C2–Ru(s)": [2.33], "C7–Ru(s)": [2.33], "C8–Ru(s)": [2.08, 2.1, 2.19, 2.23]}, "own_bonds_Å": {"C1–C2": 1.45, "C2–C3": 1.5, "C2–C7": 1.44, "C7–C8": 1.45, "C7–C9": 1.5}, "bader_charge_e": -1.04, "bader_charges_e": {"C1": -0.56, "C2": -0.05, "C3": 0.02, "C7": -0.05, "C8": -0.56, "C9": 0.02}, "work_function_eV": {"clean": 5.2, "with_it": 4.31}, "d_band_centre_of_the_bonded_atoms_when_clean_eV": -1.38, "largest_move_of_a_slab_atom_Å": 0.17, "wavenumbers_cm-1": "96 116 142 157 181 256 287 314 324 354 388 539 542 554 579 765 946 962 986 998 1079 1206 1289 1309 1343 1353 1410 1421 1423 1433 2921 2923 2979 2980 3027 3029", "poses_and_their_eV_above_it_on_the_structures_mesh": [["C to 4 Ru (×2); C to 1 Ru (×2)", 0.0], ["C to 4 Ru; C to 1 Ru (×2); C to 3 Ru", 0.24]], "structure_Å": "C1 0.00 0.00 0.91; C2 0.71 0.65 1.99; C3 1.44 -0.12 3.06; H4 0.94 0.04 4.03; H5 2.49 0.22 3.17; H6 1.44 -1.19 2.83; C7 0.71 2.09 1.99; C8 -0.01 2.74 0.91; C9 1.43 2.87 3.06; H10 2.47 2.54 3.18; H11 0.92 2.72 4.03; H12 1.43 3.94 2.83; Ru(s) 1.36 1.38 -0.12; Ru(s) 1.32 -1.35 -0.25; Ru(s) -1.33 1.37 0.01; Ru(s) -1.33 -1.36 0.07; Ru(s) 1.32 4.10 -0.25; Ru(s) -1.33 4.10 0.06"}, "run_times": ["a search for a fragment's poses with the learned potential PET-MAD (68 atoms): 679 s on 16 vCPUs (Intel Xeon).", "relaxations with a learned potential, and not DFT (68 atoms): 15 s on one shared H100.", "rev-vdW-DF2 relaxation of a slab, 4 runs (56 to 68 atoms): 27 to 623 s each on 16 vCPUs (AMD EPYC, Intel Xeon).", "rev-vdW-DF2 single point on a slab, with a search for lower electronic states, 3 runs (56 to 68 atoms): 19 to 386 s each on 16 vCPUs (AMD EPYC).", "r²SCAN+rVV10 single point on a slab, with a search for lower electronic states, 2 runs (56 to 68 atoms): 107 to 293 s each on 16 vCPUs (AMD EPYC).", "optB88-vdW single point on a slab, with a search for lower electronic states, 2 runs (56 to 68 atoms): 41 to 68 s each on 16 vCPUs (AMD EPYC, Intel Xeon).", "RPBE single point on a slab, with a search for lower electronic states, 2 runs (56 to 68 atoms): 29 to 31 s each on 16 vCPUs (AMD EPYC).", "rev-vdW-DF2 force constants of an adsorbate by finite differences in the DFT code, 2 runs (68 atoms): 386 to 1,291 s each on 16 vCPUs (AMD EPYC, Intel Xeon)."]}